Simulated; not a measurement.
{"material": "Al0.75Sc0.25N with Si on 6.25% of the cation sites and compensating vacancies on 2.08% of the cation sites, as a (0001) film at +2% biaxial strain", "series": ["Al0.75Sc0.25N with 3 X on cation sites and 1 cation vacancy, in a cell of 48 formula units, as a film at +2% strain: the element X changes", "Al0.75Sc0.25N with 3 Si on cation sites and 1 cation vacancy, in a cell of 48 formula units, as a film: the strain changes"], "method": "Plane-wave PAW DFT in our DFT code, with static nuclei, in a neutral periodic cell of 48 formula units, Al32Sc12Si3N48. Structures were searched with the learned potential PET-MAD, which also proposed the steps, and relaxed on r²SCAN+rVV10's forces at the k-point (¼, ¼, ¼). Values in r²SCAN, PBEsol and LDA are each relaxed again in that functional, on its own lattice, and HSE06's are single points on the r²SCAN+rVV10 structures. Energies, gaps and charges are taken on four k-points that include Γ, after a search for lower electronic states, which also tries spin in the main method, and in the others if the gap is narrow. A gap is between the last filled and the first empty level there, a defect's included. The smooth cutoff is centred at 570 eV, or 510 eV in HSE06. The film is a bulk cell with no surfaces, whose plane is held at this strain from the same composition's stress-free wurtzite phase (positive is tensile). Its height is free. The cations are in one fixed quasi-random arrangement. Coordinations are Hoppe's effective ones, with their weighted bond lengths. PET-MAD tried each compensating vacancy or guest anion on each site in turn, separately in each stress-free phase. The layered structure is the wurtzite's own cell, relaxed with each column's mean buckling held at zero, so it needn't be a minimum. Two cells' levels are lined up by the mean electrostatic potential at their N atoms. There is no vibrational, surface or interface energy.", "known_errors": ["The checks against measurements give mean differences, for r²SCAN+rVV10 unless another method is named. Our marks were set beforehand. A value's is in brackets, and changes between compositions or stresses have to be within 50% of their size, with 80% going the right way.", "The lattice constant a, against AlScN and GaScN films: 0.8% off on 13 values (mark 1%); the changes are 31% off; 9 of 9 go the right way. This met our marks.", "The ratio c/a, against AlScN, AlBN, GaScN and ZnMgO films: 0.9% off on 20 values (mark 1.5%); the changes are 33% off; 12 of 12 go the right way. This met our marks.", "The HSE06 gap, against AlScN, AlBN, AlYN and ZnMgO films: 12% off on 13 values (mark 10%); the changes are 39% off; 7 of 8 go the right way. This missed our marks.", "The dopant's share past which rock salt is lower than wurtzite, against where it first appears in films: 33% off on 4 values (mark 25%). This missed our marks. It's 49% against 35 to 40% in AlScN, 37% against 58% in ZnMgO, and 19% against 30% in AlCrN.", "Other dopants weren't checked, nor the effects of vacancies or strain.", "VASP's r²SCAN+rVV10 differs by 1% on 7 energies (of 339 meV per formula unit on average).", "In undoped crystals, on 33 energies (of 350 meV per formula unit on average), the differences from the RPA are 3% for r²SCAN+rVV10, 5% for r²SCAN, 9% for PBEsol, 6% for LDA and 4% for HSE06.", "A doped cell's stress-free phases are searched twice, the second time harder. So a lower form may remain.", "Another quasi-random arrangement of the dopants changed 36 energies between phases by 5% on average, and 27 meV per formula unit at most."], "energy_over_the_wurtzite_phase_meV_per_formula_unit": {"layered hexagonal (held flat)": {"r²SCAN+rVV10": 170.3, "r²SCAN": 180.3, "PBEsol": 133.5, "LDA": 127.3, "HSE06": 170.8, "methods_agree_on_the_sign": "yes"}}, "lowest_of_these": {"r²SCAN+rVV10": "wurtzite", "r²SCAN": "wurtzite", "PBEsol": "wurtzite", "LDA": "wurtzite", "HSE06": "wurtzite"}, "changes": {"from": "Al0.75Sc0.25N with Si on 6.25% of the cation sites and compensating vacancies on 2.08% of the cation sites, as a (0001) film at 0% biaxial strain", "the layered hexagonal (held flat) phase's energy over the wurtzite phase's, in meV per formula unit": {"r²SCAN+rVV10": -113.8, "r²SCAN": -112.5, "PBEsol": -110.3, "LDA": -114.0, "HSE06": -112.9, "methods_agree_on_the_sign": "yes"}, "the wurtzite phase's gap, in eV": {"r²SCAN+rVV10": -0.08, "r²SCAN": -0.08, "PBEsol": -0.08, "LDA": -0.08, "HSE06": -0.07, "methods_agree_on_the_sign": "yes"}, "the wurtzite phase's last filled and first empty levels, in eV": {"HSE06": [-0.06, -0.13]}}, "phases": {"wurtzite": {"search": "PET-MAD relaxed 17 starts, of which 17 kept this phase, and r²SCAN+rVV10 refined 1.", "r²SCAN+rVV10": {"a_A": 3.277, "c_A": 4.887, "c_over_a": 1.491, "mean_u": 0.4022, "least_and_most_buckling_of_a_column_A": [0.02, 0.65], "volume_per_cation_site_A3": 22.72, "by_element": {"Al": {"coordination": 3.9, "bond_A": 1.912, "bader_charge_e": 2.49}, "Sc": {"coordination": 4.1, "bond_A": 2.098, "bader_charge_e": 1.9}, "Si": {"coordination": 3.8, "bond_A": 1.781, "bader_charge_e": 3.12}, "N": {"coordination": 3.6, "bond_A": 1.927, "bader_charge_e": -2.33}}, "mean_stress_in_the_plane_GPa": 6.4}, "r²SCAN": {"a_A": 3.28, "c_A": 4.904}, "PBEsol": {"a_A": 3.283, "c_A": 4.868}, "LDA": {"a_A": 3.258, "c_A": 4.816}, "gap_eV": {"r²SCAN+rVV10": 3.05, "r²SCAN": 3.07, "PBEsol": 2.64, "LDA": 2.61, "HSE06": 3.93}, "lowest_sites_found": [{"what": "cation vacancy", "bonded_sites": ["N", "N", "N", "N"], "nearest_dopant_A": 3.1}]}, "layered hexagonal (held flat)": {"r²SCAN+rVV10": {"a_A": 3.277, "c_A": 4.392, "c_over_a": 1.34, "mean_u": 0.5, "least_and_most_buckling_of_a_column_A": [0.0, 0.0], "volume_per_cation_site_A3": 20.42, "by_element": {"Al": {"coordination": 3.9, "bond_A": 1.898, "bader_charge_e": 2.52}, "Sc": {"coordination": 4.6, "bond_A": 2.065, "bader_charge_e": 1.87}, "Si": {"coordination": 3.4, "bond_A": 1.739, "bader_charge_e": 3.15}, "N": {"coordination": 3.8, "bond_A": 1.915, "bader_charge_e": -2.34}}, "mean_stress_in_the_plane_GPa": -13.8}, "r²SCAN": {"a_A": 3.28, "c_A": 4.406}, "PBEsol": {"a_A": 3.283, "c_A": 4.375}, "LDA": {"a_A": 3.258, "c_A": 4.328}, "gap_eV": {"r²SCAN+rVV10": 2.21, "r²SCAN": 2.23, "PBEsol": 1.78, "LDA": 1.73, "HSE06": 3.04}, "last_filled_and_first_empty_levels'_shifts_from_the_wurtzite_phase_eV": {"HSE06": [0.65, -0.24]}}}, "r²SCAN+rVV10_structure_of_the_wurtzite_phase": {"cell_A": [[9.83, 0.0, 0.0], [0.0, 11.351, 0.0], [0.0, 0.0, 9.774]], "fractional_positions": {"Al": "0.9982 0.0039 0.0025; 0.1605 0.2528 0.0041; 0.9975 0.1636 0.2533; 0.1586 0.4161 0.2485; 0.9928 0.0017 0.5052; 0.1527 0.2536 0.5018; 0.9951 0.1714 0.7541; 0.1589 0.4150 0.7547; 0.0002 0.5034 0.0011; 0.1526 0.9167 0.2588; 0.9947 0.4947 0.5012; 0.1577 0.7524 0.5069; 0.9889 0.6638 0.7497; 0.1582 0.9197 0.7491; 0.3296 0.1703 0.2626; 0.5100 0.2488 0.4965; 0.3372 0.5010 0.0173; 0.5021 0.7484 0.9974; 0.5094 0.9192 0.2578; 0.5121 0.7507 0.5064; 0.5055 0.9117 0.7478; 0.8340 0.2460 0.0018; 0.6691 0.1557 0.2579; 0.6758 0.9979 0.5073; 0.8334 0.2517 0.5031; 0.6725 0.1669 0.7508; 0.8402 0.7469 0.0033; 0.8405 0.9169 0.2562; 0.6786 0.4997 0.5072; 0.8331 0.7508 0.5019; 0.6804 0.6688 0.7530; 0.8406 0.9146 0.7517", "Sc": "0.1569 0.7507 0.9864; 0.3325 0.0035 0.0046; 0.5025 0.2598 0.0128; 0.3324 0.9930 0.4829; 0.3270 0.1651 0.7340; 0.5045 0.4156 0.7234; 0.3303 0.6751 0.2438; 0.3373 0.4906 0.4675; 0.3329 0.6646 0.7339; 0.6732 0.9972 0.9923; 0.8302 0.4124 0.2425; 0.6689 0.6665 0.2427", "Si": "0.0009 0.6692 0.2558; 0.8370 0.4197 0.7558; 0.6627 0.5058 0.0005", "N": "0.9987 0.0023 0.1978; 0.1592 0.2491 0.1997; 0.9937 0.1642 0.4487; 0.1431 0.4094 0.4398; 0.9958 0.0074 0.6986; 0.1442 0.2580 0.6945; 0.9966 0.1694 0.9477; 0.1621 0.4188 0.9523; 0.0048 0.5202 0.1950; 0.1408 0.7547 0.2047; 0.9976 0.6623 0.4407; 0.1432 0.9103 0.4513; 0.9891 0.4952 0.7007; 0.1445 0.7538 0.7042; 0.9835 0.6559 0.9388; 0.1547 0.9272 0.9425; 0.3262 0.9948 0.2298; 0.5012 0.2135 0.2110; 0.3271 0.1814 0.4615; 0.5220 0.4130 0.4957; 0.3327 0.9805 0.7003; 0.5130 0.2358 0.6955; 0.3209 0.1783 0.9478; 0.5108 0.4413 0.9472; 0.3141 0.5005 0.2108; 0.5041 0.7661 0.1888; 0.3338 0.6846 0.4673; 0.5218 0.9106 0.4515; 0.3128 0.4907 0.6893; 0.5225 0.7490 0.6993; 0.3407 0.6626 0.9598; 0.5008 0.9052 0.9397; 0.6761 0.9923 0.2063; 0.8325 0.2339 0.1937; 0.6758 0.1615 0.4547; 0.8339 0.4149 0.4525; 0.6754 0.9989 0.7057; 0.8338 0.2656 0.7019; 0.6783 0.1737 0.9408; 0.8277 0.4202 0.9427; 0.6748 0.5026 0.1720; 0.8575 0.7518 0.1998; 0.6726 0.6629 0.4557; 0.8359 0.9140 0.4511; 0.7010 0.5066 0.7035; 0.8368 0.7523 0.6948; 0.6732 0.6618 0.9525; 0.8504 0.9053 0.9451"}}, "run_times": ["one phase's search with PET-MAD, and its r²SCAN+rVV10 relaxations in our DFT code, 2 runs (95 atoms): 399 to 971 s each on 4 vCPUs (AMD EPYC).", "one phase's r²SCAN+rVV10 relaxations in our DFT code as a clamped film, with starts and steps from PET-MAD (95 atoms): 84 s on 8 vCPUs (AMD EPYC).", "one route's r²SCAN+rVV10 relaxations and elastic bands in our DFT code, with starts and steps from PET-MAD (95 atoms): 556 s on 8 vCPUs (AMD EPYC 9755).", "r²SCAN+rVV10 single points in our DFT code, with a search for lower electronic states and Bader charges (95 atoms): 600 s on 8 vCPUs (AMD EPYC 9755).", "the phases, bands and saddle relaxed again in r²SCAN, in our DFT code, with steps from PET-MAD (95 atoms): 543 s on 8 vCPUs (AMD EPYC 9755).", "r²SCAN single points in our DFT code, with a search for lower electronic states (95 atoms): 230 s on 8 vCPUs (Intel Xeon 6975P-C).", "the phases, bands and saddle relaxed again in PBEsol, in our DFT code, with steps from PET-MAD (95 atoms): 405 s on 8 vCPUs (AMD EPYC 9755).", "PBEsol single points in our DFT code, with a search for lower electronic states (95 atoms): 49 s on 8 vCPUs (AMD EPYC 9755).", "the phases, bands and saddle relaxed again in LDA, in our DFT code, with steps from PET-MAD (95 atoms): 283 s on 8 vCPUs (AMD EPYC 9755).", "LDA single points in our DFT code, with a search for lower electronic states (95 atoms): 40 s on 8 vCPUs (AMD EPYC 9755).", "HSE06 single points in our DFT code, with a search for lower electronic states (95 atoms): 29 s on one H100."]}